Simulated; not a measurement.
{"formula": "LaCe2YS4", "space_group": "P2/m", "property": "orbital make-up of the electronic states", "method": {"name": "r²SCAN, with Löwdin's projections of the states", "program": "our DFT code", "known_error": "In our tests on 61 crystals, our DFT code and VASP agreed within 0.05 eV on a centre and 1 point on a share nine times in ten, but another choice of orbitals often changes a share by 10 to 60% of itself, and typically moves a centre by 0.1 eV, or by 0.3 for an early metal's d and 0.7 for a metal's p."}, "notes": ["Our DFT code projects the states on free atoms' orbitals, made orthogonal by Löwdin's method, and our own script averages over energy, so counts and shares are approximate.", "A shell's centre is the mean energy of the middle 80% of its filled states, over all its element's atoms, and its marks are the means around their 10% and 90% points. Its count includes its share of the bonds, so a formally empty shell has one too.", "Energies are from the Fermi level, and states are counted down to −12 eV, or −17 for La 5d, Ce 5d, Y 4d and S 3p. A shell may have gaps between its marks, so its centre is a mean and needn't be a level. Weight in a distant band can pull a mark far out, and the centre too.", "Densities of states are of both spins, and are converged to about 5%, except beside narrow peaks and in dips. Those at the Fermi level are averaged over about 0.1 eV, so beside a steep edge they take in its tail.", "The rest of the states lies in shells that aren't named, such as most elements' outer s, or in no orbital, as between the atoms. Most metals' empty p shells aren't projected on, so their neighbours' counts and shares take in part of that weight.", "The d shells of La, Ce and Y are wide enough to take in part of the neighbours' states, so their weight in the filled states and at the Fermi level can be too high.", "The f shell of La is empty in the free atom, so its count is mixed in from other states, and its weight in the filled states and at the Fermi level depends much on the projection.", "These states are calculated without spin–orbit coupling, which would split Ce 4f.", "The remaining notes are on the crystal's structure and ground state.", "r²SCAN leaves the 4f electron of trivalent Ce at the Fermi level, which can make an insulator a metal. A partly filled 4f shell has several states in r²SCAN, and a calculation can end in one that is up to 0.1 eV per atom above the lowest.", "r²SCAN can give a metal moments that are too large, or that the real one lacks, and can choose the wrong order."], "structure": {"cell": {"a": 7.063, "b": 4.062, "c": 7.05, "beta": 109.32}, "sites": [["La", "1a", 0, 0, 0], ["Ce", "1f", 0, 0.5, 0.5], ["Ce", "1g", 0.5, 0, 0.5], ["Y", "1e", 0.5, 0.5, 0], ["S", "2m", 0.2633, 0, 0.7601], ["S", "2n", 0.2597, 0.5, 0.2473]], "relaxed_in": "r²SCAN", "starting_structure": "a calculated one from the Alexandria database"}, "values": {"filled_shells": {"La 5d": {"electrons_per_atom": 2.2, "centre_eV": null, "lower_mark_eV": null, "upper_mark_eV": -0.3}, "La 4f": {"electrons_per_atom": 0.2, "centre_eV": -2.57, "lower_mark_eV": -5.2, "upper_mark_eV": -0.1}, "Ce 5d": {"electrons_per_atom": 2.1, "centre_eV": null, "lower_mark_eV": null, "upper_mark_eV": -0.3}, "Ce 4f": {"electrons_per_atom": 1.3, "centre_eV": -0.54, "lower_mark_eV": -2.4, "upper_mark_eV": -0.2}, "Y 4d": {"electrons_per_atom": 2.0, "centre_eV": null, "lower_mark_eV": null, "upper_mark_eV": -0.3}, "S 3p": {"electrons_per_atom": 4.5, "centre_eV": -4.89, "lower_mark_eV": -5.8, "upper_mark_eV": -4.1}}, "states_at_the_fermi_level_per_eV_per_atom": 0.7, "mean_states_per_eV_per_atom_in_ranges_from_the_fermi_level": {"−1.5 to 0 eV": 0.47, "−0.3 to 0 eV": 0.57, "0 to 0.3 eV": 0.94, "0 to 1.5 eV": 2.02}, "shares_at_the_fermi_level_percent": {"Ce 4f": 33, "Ce 5d": 28, "La 5d": 14, "Y 4d": 13, "S 3p": 4, "La 4f": 3, "the rest": 5}, "states_at_the_fermi_level_per_eV_per_atom_of_its_element": {"La 5d": 0.77, "La 4f": 0.18, "Ce 5d": 0.78, "Ce 4f": 0.91, "Y 4d": 0.74, "S 3p": 0.052}}, "ground_state": {"method": "r²SCAN", "program": "our DFT code", "energy_above_hull_meV_per_atom": 12, "magnetic_order": "antiferromagnetic"}, "notes_on_the_results": {"notes": ["Part of La 5d lies far down, among the s bands, which pull its lower mark down to −10.5 eV, and can pull its centre too, which comes out at −3.66 eV, so neither is given as a value.", "Part of Ce 5d lies far down, among the s bands, which pull its lower mark down to −10.3 eV, and can pull its centre too, which comes out at −3.61 eV, so neither is given as a value.", "Part of Y 4d lies far down, among the s bands, which pull its lower mark down to −10.2 eV, and can pull its centre too, which comes out at −3.73 eV, so neither is given as a value.", "Within 1.5 eV of the Fermi level the density of states, per eV and atom and averaged over about 0.1 eV, is highest (3.51) at +1.30 eV. Within 1.5 eV of the Fermi level it is lowest (0.14) at the lower end of that range."]}, "run_times": {"this_property": ["Our DFT code, r²SCAN single point with density of states (16 atoms, 6×6×6 k-mesh, 10×10×10 k-mesh for the density of states, spin-polarised): 63 min on 16 vCPUs (AMD EPYC)."]}}